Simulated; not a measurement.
{"formula": "Li4SrP2", "space_group": "R-3m", "property": "effective masses", "method": {"name": "r²SCAN without spin–orbit coupling or phonons, as the bare bands' conductivity masses, averaged over each edge's carriers at 300 K", "program": "The DFT code and BoltzTraP2 26.3.1", "known_error": "In our tests against HSE06 with spin–orbit coupling, r²SCAN's mean masses were 8% off for the electrons of 12 semiconductors and 13% off for the holes of nine, which were mostly too light."}, "notes": ["A carrier's mass is the harmonic mean over directions.", "The distance to the next band is the least at one k-point, among the states within 0.1 eV of the edge.", "Spin–orbit coupling splits a degenerate valence top, and can make the holes' density-of-states mass lighter.", "Coordinates of k are in the reciprocal axes of the conventional cell.", "The remaining notes are on the crystal's structure and ground state.", "The gap in r²SCAN is typically 20 to 30% too narrow, by our tests."], "structure": {"cell": {"a": 4.284, "c": 23.526}, "sites": [["Li", "6c", 0, 0, 0.1377], ["Li", "6c", 0, 0, 0.4298], ["Sr", "3a", 0, 0, 0], ["P", "6c", 0, 0, 0.2458]], "relaxed_in": "r²SCAN", "starting_structure": "a calculated one from the Materials Project"}, "values": {"electron_mass_mₑ": 0.46, "electron_masses_by_direction_mₑ": {"in the ab plane": 0.56, "along c": 0.34}, "electron_density_of_states_mass_mₑ": 1.3, "effective_density_of_conduction_states_at_300_K_per_cm3": 3.6e+19, "conduction_bottom_at": "zone-boundary point k = (0, 0.5, 1)", "distance_to_the_next_conduction_band_eV": 1.2, "hole_mass_mₑ": 0.64, "hole_masses_by_direction_mₑ": {"in the ab plane": 0.49, "along c": 1.7}, "hole_density_of_states_mass_mₑ": 1.3, "effective_density_of_valence_states_at_300_K_per_cm3": 3.9e+19, "valence_top_at": "Γ", "distance_to_the_next_valence_band_eV": 0.0}, "ground_state": {"method": "r²SCAN", "program": "dft", "energy_above_hull_meV_per_atom": 0, "magnetic_order": "none"}, "notes_on_the_results": {"notes": ["Two bands meet at the valence top."]}, "run_times": {"this_property": ["r²SCAN single point with band energies, 4 runs (7 atoms, 81 k-points): from 7 s (bands at 58 k-points) to 13 s (bands at 252 k-points) on 4 vCPUs (AMD EPYC), summing to 41 s.", "r²SCAN single point with band energies, 2 runs (7 atoms, 81 k-points, bands at 320 k-points): 6 to 7 s each on 16 vCPUs.", "BoltzTraP2, band interpolation and Boltzmann transport (7 atoms, 5 bands, 696 irreducible k-points): 39 s on 4 vCPUs (Intel Xeon).", "Together these used 8.8 vCPU-minutes."]}}